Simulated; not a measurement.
{"formula": "Ba3As2O", "space_group": "Pbam", "property": "lattice thermal conductivity", "of": {"temperature_K": 600}, "method": {"name": "the phonons' Boltzmann equation with three-phonon, four-phonon and isotope scattering, and wave-like tunnelling between branches, on forces from r²SCAN+rVV10", "program": "The DFT code, phono3py 4.13 and FourPhonon 1.3, with our own scripts for the force constants", "known_error": "In our tests near 300 K, some in PBEsol, crystals that were too anharmonic for this method or had imaginary modes came out at 0.3 to 4 times the measured value."}, "notes": ["The crystal is taken as perfectly ordered, and any mixing of its elements on one kind of site, as in a solid solution, would usually lower the conductivity, and greatly if their masses differ widely.", "An element's sites are numbered in the order in which the structure lists them.", "Wavevectors q are in the reciprocal axes of the conventional cell."], "caution": "Some of these results are doubtful; see the notes after them.", "structure": {"cell": {"a": 11.675, "b": 11.767, "c": 5.001}, "sites": [["Ba", "4g", 0.0178, 0.1754, 0], ["Ba", "4g", 0.1798, 0.5063, 0], ["Ba", "4h", 0.2415, 0.7453, 0.5], ["As", "4h", 0.0131, 0.3953, 0.5], ["As", "4h", 0.1054, 0.9887, 0.5], ["O", "4g", 0.2359, 0.2099, 0]], "relaxed_in": "r²SCAN+rVV10", "starting_structure": "a guess, made by putting other elements into another crystal's structure, and relaxing or resizing it with learned potentials"}, "values": {"conductivity_W_per_m_K": null}, "ground_state": {"method": "r²SCAN+rVV10", "program": "dft", "energy_above_hull_meV_per_atom": 0, "magnetic_order": "none"}, "notes_on_the_results": {"notes": ["The conductivity isn't settled, since in displacements as large as thermal motion's at 600 K the cubic forces are 31.7% of the harmonic ones, and we trust force constants of the lattice at rest only up to 30%. The fitted force constants give no imaginary phonon.", "Its phonons' widths are on average 8.5% of their frequencies, where we trust this perturbation theory only up to 8%. The solution itself came to 0.60 W/(m K), as a mean over directions. That and the figures below may be far off, and count as no values. In our tests, crystals that were too anharmonic mostly came out at 0.4 to 0.9 times their measured conductivities, but CuI at 4 times. The force constants were fitted to the forces in 58 randomly displaced supercells, with Born charges found by perturbation theory with r²SCAN.", "By direction, the solution came to 0.52 W/(m K) along a, 0.47 along b and 0.80 along c.", "The heat capacity is 1.43 MJ/(m³ K). In displacements as large as classical thermal motion's, the cubic forces are 32% of the harmonic ones. The strongest bonds set that figure, which says little of a loosely held atom. Over all the modes, most of which carry little heat, the phonons' widths are on average 8.5% of their frequencies. Four-phonon collisions make 15% of the scattering of those that carry the heat.", "Half of the heat is carried by phonons below 43 cm⁻¹, and nine tenths below 339, in a spectrum that reaches 416 and whose widest gap runs from 157 to 197. Half is carried by free paths of over 2.4 nm, in modes that hold 2.3% of the heat capacity. Half is carried by phonons that are faster than 1.9 km/s, and half by those that live longer than 1.6 ps. These medians follow whichever modes still carry the heat, so more scattering can raise them.", "By frequency, in steps of 50 cm⁻¹ from zero, the shares of the heat are 55, 16, 6, 0, 5, 2, 9 and 6%. By branch, counted from the lowest at each wavevector, the first 6 carry 14, 19, 9, 4, 3 and 2%, and the other 66 together 49%.", "These are the 8 modes with the largest shares of the heat on this mesh of 275 wavevectors, each with its number of equivalent wavevectors, its frequency, speed and lifetime, and their joint share: branch 1 at q = (0, 0, 1/11), ×2, 14 cm⁻¹, 2.3 km/s, 21 ps, 2.6%; branch 2 at q = (0, 1/5, 0), ×2, 13 cm⁻¹, 2.2 km/s, 23 ps, 2.6%; branch 2 at q = (0, 0, 1/11), ×2, 14 cm⁻¹, 2.3 km/s, 17 ps, 2.2%; branch 2 at q = (1/5, 1/5, 0), ×4, 18 cm⁻¹, 2.2 km/s, 11 ps, 2.1%; branch 2 at q = (1/5, 0, 0), ×2, 13 cm⁻¹, 2.3 km/s, 18 ps, 2.1%; branch 3 at q = (1/5, 0, 0), ×2, 19 cm⁻¹, 3.2 km/s, 7.5 ps, 1.7%; branch 3 at q = (1/5, 1/5, 0), ×4, 26 cm⁻¹, 3.0 km/s, 4.4 ps, 1.5%; branch 2 at q = (1/5, 1/5, 1/11), ×8, 20 cm⁻¹, 1.9 km/s, 5.7 ps, 1.4%. The modes nearest Γ also stand for the longer waves that the mesh misses, so their shares, and those of the lowest frequencies, depend on the mesh. The four-phonon rates are sampled at random, so the lifetime and share of a mode that is scattered mostly that way can be far off.", "It would be 13% higher without four-phonon scattering, the same with one isotope of each element, and the same by relaxation times, which treat every collision as resisting the flow. Tunnelling between modes gives 40% of it, or 0.24 W/(m K), which is left out of the shares of the heat above. Our own correction for the longest sound waves, which phono3py's mesh samples poorly, gives 7% of the conductivity. In grains of 100 nm, whose walls scatter every phonon, it is 0.57 W/(m K), or 95% as much. That includes 0.24 W/(m K) of tunnelling, which was calculated again with the walls' scattering added to the modes' widths. Of the heat in those grains, tunnelling aside, half is carried below 48 cm⁻¹ and nine tenths below 340, and the lowest three branches carry 38%. With tunnelling, the conductivity within such a grain is 0.49 W/(m K) along a, 0.44 along b and 0.77 along c. Tunnelling isn't calculated again for the mean values without four-phonon scattering and with one isotope of each element, but is held at 0.24 W/(m K).", "By the fitted force constants, the lowest optical mode at Γ is 27 cm⁻¹, with 55% of its kinetic energy on Ba (43% on Ba3 and 12% on Ba1) and 43% on As (34% on As2); and the lowest mode of the waves that double the cell, at q = (0, 1/2, 0), is 21 cm⁻¹, moving the atoms mostly along a, with 69% of its kinetic energy on Ba (28% on Ba3 and 22% on Ba1) and 28% on As (17% on As2 and 11% on As1). Under 40 cm⁻¹ the fit can be off by tens of cm⁻¹, and can hide a weak instability. A mode can be low because its atoms are heavy, so these shares needn't show which atom is held most loosely.", "At 600 K its phonons are strongly damped. Heat then also shifts their frequencies, which is left out, and can change the value by a third or more.", "A separate calculation of its harmonic spectrum, by frozen waves, found no imaginary mode at its own wavevectors.", "The remaining notes are on the crystal's structure and ground state.", "At its size, the gap in r²SCAN+rVV10 is typically 20 to 40% too narrow, by our tests, and can be under half the real one."]}, "run_times": {"this_property": ["Drawing of randomly displaced supercells: 2 s on 4 vCPUs (AMD EPYC).", "r²SCAN+rVV10 single point, 62 runs: from 16 s (72 atoms, 4 k-points) to 1.8 min (120 atoms, 2×2×2 k-mesh) on 16 vCPUs (AMD EPYC), summing to 45 min.", "r²SCAN DFPT permittivity and Born charges with their ground state (24 atoms, 72 k-points, further k-points of its own for the field's response): 2.2 min on 16 vCPUs (AMD EPYC).", "phono3py and FourPhonon, phonon Boltzmann transport with three-phonon scattering and randomly sampled four-phonon processes, after a fit of force constants to given forces (24 atoms, 275 three-phonon q-points): 5.3 min on 16 vCPUs (AMD EPYC).", "Together these used 14 vCPU-hours."]}}